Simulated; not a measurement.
{"formula": "RbSc(SeO3)2", "space_group": "P6_3mc", "property": "relaxed structure and ground state", "method": {"name": "r²SCAN+D3", "program": "dft", "in_general": "The crystal is relaxed with density functional theory in a plane-wave PAW code, using r²SCAN+D3, with spin. That is r²SCAN, a meta-GGA functional, with the D3(BJ) correction for dispersion forces. DFT starts from a learned potential's guess (PET-MAD or PET-OMat) where that lies near the starting structure, and from the starting structure too where the guess goes far. A few collinear magnetic orders are tried wherever a moment survives, and the relaxation keeps the starting symmetry unless such an order lowers it. All this is at 0 K, for perfectly ordered crystals, without zero-point energy, spin–orbit coupling or a Hubbard U. D3 adds an attraction between pairs of atoms, whose strength goes by their elements and their numbers of neighbours. It is used with Becke–Johnson damping and without its three-body term. D4 has one, but its pair terms differ too, since they depend on charges and have other fitted numbers. In the binding between layers, chains or molecules, that difference outweighed the triples in about half of 38 crystals that we compared. For some elements the pairs' strength can change abruptly with the number of neighbours, which put steps of up to 75 meV per atom in the energies of their measured crystals as we scaled the cells. Such steps turned up with Cr, Mn, Fe, Co, Ni, Ge, Mo, Tc, Ru, Pd, In, Sn, W, Re, Tl and Pb, though seldom with some of them."}, "structure": {"cell": {"a": 5.613, "c": 11.945}, "sites": [["Rb", "2b", "1/3", "2/3", 0], ["Sc", "2b", "1/3", "2/3", 0.3114], ["Se", "2a", 0, 0, 0.3468], ["Se", "2b", "1/3", "2/3", 0.651], ["O", "6c", 0.1558, 0.8442, 0.413], ["O", "6c", 0.4903, 0.5097, 0.7123]], "relaxed_in": "r²SCAN+D3", "starting_structure": "a measured one from the Crystallography Open Database", "before_relaxation": {"space_group": "P6_3mc", "cell": {"a": 5.593, "c": 12.233}, "sites": [["Rb", "2b", "1/3", "2/3", 0], ["Sc", "2b", "1/3", "2/3", 0.31], ["Se", "2a", 0, 0, 0.346], ["Se", "2b", "1/3", "2/3", 0.6551], ["O", "6c", 0.1559, 0.8441, 0.4097], ["O", "6c", 0.4894, 0.5106, 0.7129]]}}, "values": {"volume_Å3_per_atom": 16.3, "density_g_per_cm3": 3.92, "formation_energy_eV_per_atom": -1.916, "band_gap_eV": 4.69, "least_direct_gap_eV": 4.69, "magnetic_order": "none"}, "measured": ["Measured at 298 K: a = 5.593 Å and c = 12.233 Å (Song and Ok, Inorganic Chemistry, 2015; COD 4342920). The relaxed volume is 1.6% smaller. In the measured cell, the relaxed fractional coordinates put every atom within 0.06 Å of its measured place."], "notes_on_the_results": {"notes": ["Relaxed RbSc(SeO₃)₂: space group P6_3mc, 20 atoms in the primitive cell, 16.30 Å³ per atom, 3.92 g/cm³", "Neighbours: Rb has 9 O (6 at 2.99 and 3 at 3.06 Å) [3 more O at 3.76 Å]. Sc has 6 O (3 at 2.08 and 3 at 2.11 Å) [ScO₆ octahedron]. Se1 has 3 O at 1.71 Å [SeO₃ trigonal pyramid]. Se2 has 3 O at 1.69 Å [SeO₃ trigonal pyramid]. O1 has 1 Se at 1.71 Å, 1 Sc at 2.11 Å (Se–O–Sc 117°) and 2 Rb at 2.99 Å. O2 has 1 Se at 1.69 Å, 1 Sc at 2.08 Å (Se–O–Sc 171°) and 1 Rb at 3.06 Å. The shortest Rb–Sc distance is 3.72 Å.", "Formation energy: −1.916 eV per atom, from bcc Rb (space group Im-3m), hcp Sc (space group P6_3/mmc, ferromagnetic in r²SCAN+D3, unlike the real metal; the moments lower it by about 40 meV per atom), trigonal Se (space group P3_121) and O₂ molecules.", "Magnetism: no moments survive from a start with parallel spins.", "Band gap (r²SCAN+D3): 4.69 eV, direct, at Γ. The valence bands are as high at a point near k = (0.08, 0.04, 0), to within 0.01 eV. Here k is in the reciprocal axes of the conventional cell."]}, "run_times": {"this_calculation": ["r²SCAN+D3 single point, 2 runs (20 atoms): 19 s (196 k-points) and 25 s (32 k-points, spin-polarised) on 4 vCPUs (Intel Xeon).", "r²SCAN+D3 relaxation (20 atoms, 32 k-points, 7 steps): 21 s on 4 vCPUs (Intel Xeon).", "r²SCAN+D3 single point with band energies (20 atoms, 32 k-points, bands at 37 k-points): 15 s on 16 vCPUs (Intel Xeon).", "r²SCAN+D3 single point with band energies (20 atoms, 32 k-points, bands at 13 k-points): 17 s on 4 vCPUs (Intel Xeon).", "s-dftd3, D3 dispersion energies at several volumes (20 atoms): 1 s on 4 vCPUs (AMD EPYC).", "Together these used 9.5 vCPU-minutes."]}}